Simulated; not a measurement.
{"formula": "MnGaIrO6", "space_group": "C2/c", "property": "Bader charges", "method": {"name": "r²SCAN+U (U = 1.7 eV on Mn), with Bader's analysis of the density", "program": "our DFT code", "known_error": "In our tests on over 100 crystals, our DFT code's and VASP's mean charges of an element differed by 0.01 e in the median, and by about 0.3 e at most, in perchlorates, where our DFT code's match a calculation with all the electrons."}, "notes": ["Sites are numbered by element in the order of the structure's list, and are given only where an element's atoms differ by 0.05 e or more.", "A Bader charge is not an oxidation state: in a salt it's usually smaller, and in an alloy it also counts how the atoms share the space.", "Our own script averages the atoms' charges, and gives any maximum of the density on a bond between two like atoms of a non-metal or metalloid to those atoms.", "The values leave out spin–orbit coupling.", "The remaining notes are on the crystal's structure and ground state.", "The ground state's band edges weren't searched for again with spin–orbit coupling, so its gap with that may be too wide. The ground state's two gaps alone don't show whether spin–orbit coupling has inverted the bands.", "The magnetic orders were compared without spin–orbit coupling, which is strong on Ir, and can change which is lowest.", "r²SCAN+U can choose the wrong magnetic order, or give one to a crystal that really has none.", "With a U, an order of the d orbitals can distort a crystal far more than it really does."], "caution": "The crystal's structure or ground state is in some doubt; see the notes after the results.", "values": {"mean_charges_e": {"Mn": 1.92, "Ga": 2.02, "Ir": 2.21, "O": -1.03}, "charges_of_unlike_sites_e": {"O1": -0.96, "O2": -1.06, "O3": -1.06}, "mean_basin_volumes_Å3": {"Mn": 8.1, "Ga": 6.7, "Ir": 10.6, "O": 11.2}}, "structure": {"cell": {"a": 5.106, "b": 8.469, "c": 8.593, "beta": 93.52}, "sites": [["Mn", "4a", 0, 0, 0], ["Ga", "4e", 0, 0.3276, 0.25], ["Ir", "4e", 0, 0.6636, 0.25], ["O", "8f", 0.1385, 0.497, 0.6272], ["O", "8f", 0.1604, 0.1696, 0.6306], ["O", "8f", 0.1647, 0.1673, 0.1265]], "relaxed_in": "r²SCAN+U (U = 1.7 eV on Mn)", "starting_structure": "a calculated one from the Alexandria database"}, "ground_state": {"method": "r²SCAN+U", "program": "our DFT code", "energy_above_hull_meV_per_atom": 135, "magnetic_order": "antiferromagnetic"}, "notes_on_the_results": {"notes": ["The remaining notes are on the crystal's structure and ground state.", "The crystal's relaxation began in space group P-31c with 18 atoms in the primitive cell, and didn't keep that symmetry.", "Against the structure on which the magnetic orders were first compared, the lowest one's relaxation strains the crystal by up to 5.6% and shifts atoms by up to 0.13 Å.", "The crystal has moments on Ir, which has no U, and in our tests on such compounds so narrow a gap in r²SCAN+U was typically a seventh of HSE06's."]}, "run_times": {"this_property": ["Our DFT code, r²SCAN+U single point with Bader charges (36 atoms, 300 k-points, spin-polarised): 2.2 min on 16 vCPUs (AMD EPYC)."]}}